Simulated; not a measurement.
{"formula": "ScOsO4", "space_group": "P2_1/c", "property": "band gap", "method": {"name": "HSE06, without phonons or spin–orbit coupling", "program": "dft", "known_error": "In our one test on a magnet of a 4d or 5d metal HSE06's gap was about 2 eV wider than the measured one, and in 44 magnetic insulators of 3d metals it missed by 0.7 eV on average."}, "notes": ["Whether the gap is direct is judged in the zone of the magnetic cell, which is twice as large as the crystal's primitive cell and folds its bands.", "Spin–orbit coupling, which is left out, may change this gap.", "The remaining notes are on the crystal's structure and ground state.", "The magnetic orders were compared without spin–orbit coupling, which is strong on Os, and can change which is lowest.", "r²SCAN can choose the wrong magnetic order, or give one to a crystal that really has none."], "structure": {"cell": {"a": 5.67, "b": 4.68, "c": 5.578, "beta": 112.22}, "sites": [["Sc", "2a", 0, 0, 0], ["Os", "2d", 0.5, 0, 0.5], ["O", "4e", 0.1689, 0.179, 0.3668], ["O", "4e", 0.3644, 0.7102, 0.6704]], "relaxed_in": "r²SCAN", "starting_structure": "a calculated one from the Alexandria database"}, "values": {"band_gap_eV": 2.11, "gap_type": "indirect", "least_direct_gap_eV": 2.21, "band_gap_with_spin_orbit_eV": null}, "ground_state": {"method": "r²SCAN", "program": "dft", "energy_above_hull_meV_per_atom": 0, "band_gap_eV": 0.88, "band_gap_with_spin_orbit_eV": 0.67, "magnetic_order": "antiferromagnetic"}, "notes_on_the_results": {"notes": ["HSE06 with spin–orbit coupling isn't set up here for magnets. The change that the coupling makes in r²SCAN would leave a gap of 1.90 eV, but what it does to this partly filled shell there needn't hold in HSE06."]}, "run_times": {"this_property": ["HSE06 single point with band energies (24 atoms, 24 k-points, bands at 8 k-points, spin-polarised): 66 s on 16 vCPUs (Intel Xeon)."]}}